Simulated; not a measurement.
{"formula": "Au4BiSb3", "space_group": "Pm-3m", "property": "Mössbauer parameters", "of": {"nucleus": "121Sb"}, "method": {"name": "r²SCAN", "program": "dft", "known_error": "In our tests its isomer shifts missed 16 measured ones by 0.5 mm/s on average, and its quadrupole couplings missed 83 measured ones of various elements, three of them Sb's, by 10% in the median."}, "notes": ["The parameters are for atoms at rest. Velocities are for the γ ray of 37.13 keV. The coupling is eQVzz, for the ground level's tabulated quadrupole moment Q of −543 mb (Stone, IAEA, INDC(NDS)-0833, 2021).", "The isomer shift is against InSb, from the density at the nucleus by a straight line that is fitted to the measured shifts of 16 sites. In our tests that line put InSb itself at +0.47 mm/s, and not at zero. How well it ranks similar crystals hasn't been tested.", "Spin–orbit coupling is left out, which can move the gradients at and beside Au, Bi and Sb. In our tests it moved some heavy elements' by next to nothing, and Bi's in Bi₂Se₃ by over half."], "caution": "Some of these results are doubtful; see the notes after them.", "values": {"sites": {"Sb": {"isomer_shift_mm_per_s": -2.18, "quadrupole_coupling_mm_per_s": 0.55, "Vzz_1e21_V_per_m2": -1.26, "asymmetry": 0, "Vzz_axis": "along ⟨100⟩ (towards a neighbouring Au)"}}}, "structure": {"cell": {"a": 5.75}, "sites": [["Au", "1a", 0, 0, 0], ["Au", "3c", 0, 0.5, 0.5], ["Bi", "1b", 0.5, 0.5, 0.5], ["Sb", "3d", 0.5, 0, 0]], "relaxed_in": "r²SCAN", "starting_structure": "a calculated one from the Alexandria database"}, "ground_state": {"method": "r²SCAN", "program": "dft", "energy_above_hull_meV_per_atom": 38, "magnetic_order": "none"}, "notes_on_the_results": {"notes": ["At Sb, a coarser mesh of k-points changes the quadrupole coupling by 0.06 mm/s.", "By Löwdin's projections, Sb's valence shell holds 1.87 s and 3.41 p electrons, of which the p orbital along the axis of Vzz holds 1.14 electrons, and the two across it 1.14 each on average. These counts move charge from anions to cations, so they compare only between sites with like neighbours, and to about 0.03 electron. In our tests an imbalance of under 0.2 electron followed the gradient poorly. In a few test crystals an s electron was worth about −19 mm/s of shift, and a p electron +1."]}, "run_times": {"this_property": ["r²SCAN single point with electric field gradients, 2 runs (8 atoms): 9 s (11×11×11 k-mesh) and 12 s (2,000 k-points) on 4 vCPUs (AMD EPYC).", "r²SCAN single point (8 atoms, 500 k-points): 7 s on 4 vCPUs (AMD EPYC).", "Together these used 1.9 vCPU-minutes."]}}